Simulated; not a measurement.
{"formula": "PdSi3P4", "space_group": "I-42m", "property": "dielectric response", "method": {"name": "r²SCAN perturbation theory, at 0 K", "program": "dft"}, "notes": ["In our tests on crystals that have gaps under 1.5 eV and no Pb or Bi, the electronic permittivity was up to 40% off.", "The indices and the reflectance, at normal incidence, hold well below the gap and above the vibrations, and the polarisability is by Clausius and Mossotti's relation. A single permittivity is a mean over directions, and the single index and the reflectance follow from the mean electronic permittivity. The principal indices are listed lowest first, and the birefringence is their spread.", "Tensors have x along a and y in the plane of a and b, and a Born tensor is that of the atom at its site's listed position, with a row for each direction of the field. An element's sites are numbered in the structure's order.", "The listed frequencies are harmonic, at Γ and transverse, with each degenerate set given once. Stability away from Γ wasn't calculated.", "The static permittivity is for a cell that keeps its shape, so it leaves out any part from a piezoelectric strain."], "caution": "Some of these results are doubtful; see the notes after them.", "structure": {"cell": {"a": 5.265, "c": 10.539}, "sites": [["Pd", "2a", 0, 0, 0], ["Si", "2b", 0, 0, 0.5], ["Si", "4d", 0, 0.5, 0.25], ["P", "8i", 0.2454, 0.2454, 0.3759]], "relaxed_in": "r²SCAN", "starting_structure": "a calculated one from the Alexandria database"}, "values": {"static_permittivity": 20.0, "electronic_permittivity": 16.5, "ionic_permittivity": 3.58, "refractive_index": 4.06, "principal_refractive_indices": [3.994, 3.994, 4.184], "birefringence": 0.189, "reflectance_below_the_gap": 0.366, "electronic_polarisability_Å3_per_formula_unit": 29.2, "static_permittivity_tensor": [[19.8, 0, 0], [0, 19.8, 0], [0, 0, 20.6]], "electronic_permittivity_tensor": [[16.0, 0, 0], [0, 16.0, 0], [0, 0, 17.5]], "born_charges_e": [{"site": "Pd", "mean": -2.79, "tensor": [[-2.66, 0, 0], [0, -2.66, 0], [0, 0, -3.06]]}, {"site": "Si1", "mean": 2.46, "tensor": [[2.48, 0, 0], [0, 2.48, 0], [0, 0, 2.41]]}, {"site": "Si2", "mean": 2.54, "tensor": [[2.55, -0.34, 0], [0.34, 2.55, 0], [0, 0, 2.52]]}, {"site": "P", "mean": -1.19, "tensor": [[-1.23, 0.38, 0.82], [0.38, -1.23, 0.82], [0.91, 0.91, -1.1]]}], "infrared_active_frequencies_cm-1": [106, 144, 202, 275, 295, 410, 445, 466, 493, 500], "permittivity_that_each_adds": [1.36, 0.55, 0.03, 0.25, 0.06, 0.05, 0.21, 0.01, 0.63, 0.43], "other_optical_frequencies_cm-1": [191, 336, 374, 391, 443], "highest_polar_longitudinal_frequency_cm-1": 519}, "ground_state": {"method": "r²SCAN", "program": "dft", "energy_above_hull_meV_per_atom": 39, "magnetic_order": "none"}, "notes_on_the_results": {"notes": ["The k-mesh may be coarse for the vibrations. It wasn't refined further, since a small error in their forces would change the static permittivity by under 4%.", "The least direct gap is only 0.82 eV in r²SCAN, whose gaps are usually too narrow, so the electronic permittivity and the figures that grow with it may be too large. In our tests r²SCAN's ε∞ was 7% above measurement in GaAs, but 29% in Cu₂O, whose band edge has d states.", "Of the 3.58 that the ions add to the mean permittivity, 1.36 comes from the vibration at 106 cm⁻¹ (kinetic energy 42% Pd, 33% P and 25% Si), 0.63 from that at 493 cm⁻¹ (53% Si and 46% P) and 0.55 from that at 144 cm⁻¹ (54% Pd, 24% Si and 22% P). The polar vibrations' mean frequency, weighted by what each adds and taken over inverse squares, is 150 cm⁻¹.", "The lowest optical vibration's kinetic energy is 42% Pd, 33% P and 25% Si, and the highest one's 54% P and 46% Si.", "The remaining notes are on the crystal's structure and ground state.", "In r²SCAN, a gap as narrow as this crystal's is often half the real one, or less."], "on_the_method": {"known_error": "In our tests against measurements, in r²SCAN, electronic permittivities over 5, in transition metals' compounds, were typically 16% too high (12 crystals), and static ones from 20 to 40 were 16% off (20, mostly measured at room temperature)."}}, "run_times": {"this_property": ["r²SCAN DFPT Γ-point phonons, permittivity and Born charges with their ground state (8 atoms, 147 k-points, further k-points of its own for the field's response): 41 s on 16 vCPUs (Intel Xeon)."]}}